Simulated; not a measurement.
{"material": "amorphous MgZrO₃ on GaN", "family": "amorphous insulators on GaN and silicon carbide", "design": {"channel": "GaN", "host": "Mg", "guest": "Zr", "share": 0.5, "nitrogen": 0}, "what": "one cell of amorphous MgZrO₃", "formula": "Mg22Zr22O66", "method": "Quenched from the melt with the learned potential PET-MAD, which also gave the vibrations, and relaxed with its cell in r²SCAN (our DFT code). The gap with vibrations is from one snapshot, so its difference from the gap at rest is noisy. A gap is at Γ. It passes over one filled level for every 20 anions, and up to as many empty ones that are spread over fewer than ten atoms. The optical permittivity is from r²SCAN in VASP.", "check_against_measurements": {"summary": "Barriers for holes were compared with 18 photoemission values from three groups, mostly of simple oxides on GaN. A change of insulator within one group's values was 0.63 eV off, against 1.03 eV for predicting no change, but among the metal oxides alone it was hardly better than predicting no change. Barriers for electrons failed the same check (1.6 eV off, no better than no change), and oxynitrides, the interface's own dipole and the other properties are unchecked.", "properties": {"barrier for holes": {"bar": "missed, with an error in a change of 0.63 eV, where 0.5 was allowed and predicting no change gives 1.03", "least_change_taken_as_resolved": "0.65 eV"}}, "failed": {"barrier for electrons": "an error in a change of 1.63 eV, against a bar of 0.50 and 1.60 for predicting no change"}}, "known_limit": "Against 12 measured cases on GaN and SiC, ten of this method's conduction edges were within about 0.8 eV, as often high as low. MgO's was about 3 eV too low, and that of an oxide of Al and Ti 1.5 eV too high. So a change in the barrier for electrons between insulators was no better than predicting none.", "caveats": ["By our own rule, a cell is partly crystallised if its cations' strongest Bragg peak is over half a perfect crystal's. Glassy ones have 0.15 to 0.4 of it, and some lie between.", "The hybrid's gaps of these glasses can miss those of real films by about 2 eV either way. Silica's is 9.9 eV against a measured 8.9 (Afanas'ev and Stesmans, 2000), and MgO's barriers on GaN are 2.3 eV for holes and 0.1 for electrons, against a measured 1.2 and 2.8 (Supardan and colleagues, 2019)."], "quench_ps": 14.1, "partly_crystallised": false, "density_g_cm3": 4.344, "optical_permittivity_zz": 3.754, "gap_ev": {"r2scan": 4.339, "hse06": 5.414, "dielectric_dependent_pbe0": 6.33, "dielectric_dependent_pbe0_with_vibrations": 6.132}, "cations": {"Mg": {"anions_around": 4.818, "median_bond_angstrom": 2.029}, "Zr": {"anions_around": 6.409, "median_bond_angstrom": 2.123}}, "largest_force_left_ev_angstrom": 0.033, "structure_from_learned_potential": {"lattice_angstrom": [[11.129, 0.0, 0.0], [0.0, 11.129, 0.0], [0.0, 0.0, 11.129]], "sites_fractional": [["Mg", 0.8589, 0.6132, 0.2209], ["O", 0.4623, 0.6628, 0.3563], ["O", 0.2167, 0.5641, 0.3978], ["Zr", 0.322, 0.4222, 0.4681], ["O", 0.645, 0.3585, 0.7006], ["Zr", 0.9544, 0.1208, 0.191], ["O", 0.0875, 0.0036, 0.5179], ["O", 0.8314, 0.9295, 0.5191], ["Zr", 0.4065, 0.0187, 0.8201], ["O", 0.8931, 0.304, 0.1455], ["O", 0.015, 0.0081, 0.8066], ["O", 0.3527, 0.276, 0.0054], ["O", 0.5117, 0.18, 0.8417], ["Zr", 0.8726, 0.6429, 0.9229], ["O", 0.8115, 0.4854, 0.0061], ["Mg", 0.2046, 0.2154, 0.9037], ["Zr", 0.7223, 0.3841, 0.8729], ["Zr", 0.0058, 0.3904, 0.0118], ["Zr", 0.2626, 0.9928, 0.1075], ["O", 0.6784, 0.583, 0.847], ["Zr", 0.0251, 0.3959, 0.7103], ["O", 0.4187, 0.4375, 0.7597], ["O", 0.5652, 0.4059, 0.9838], ["Zr", 0.675, 0.9816, 0.6524], ["O", 0.1808, 0.8244, 0.0188], ["Mg", 0.5863, 0.5326, 0.6979], ["O", 0.1573, 0.5285, 0.6829], ["Mg", 0.1859, 0.8587, 0.5684], ["O", 0.5766, 0.9416, 0.809], ["Zr", 0.4521, 0.2705, 0.6968], ["O", 0.2649, 0.9693, 0.7046], ["O", 0.7385, 0.8098, 0.7102], ["Zr", 0.8916, 0.1358, 0.9057], ["Mg", 0.6351, 0.5513, 0.0613], ["Zr", 0.5058, 0.7096, 0.5221], ["O", 0.0323, 0.5689, 0.9851], ["Mg", 0.1713, 0.0836, 0.3528], ["Mg", 0.713, 0.5418, 0.3997], ["O", 0.9903, 0.7741, 0.844], ["O", 0.4656, 0.0405, 0.0463], ["O", 0.6946, 0.1144, 0.5227], ["O", 0.25, 0.6442, 0.1662], ["Mg", 0.194, 0.1385, 0.6108], ["O", 0.7068, 0.5187, 0.2212], ["O", 0.3189, 0.5863, 0.9191], ["Zr", 0.5323, 0.2096, 0.0238], ["Mg", 0.1849, 0.4941, 0.2362], ["O", 0.0454, 0.2009, 0.3267], ["O", 0.49, 0.6933, 0.7186], ["O", 0.1996, 0.7539, 0.722], ["Mg", 0.0418, 0.6641, 0.715], ["Mg", 0.6644, 0.2844, 0.5334], ["O", 0.9191, 0.5407, 0.7644], ["Mg", 0.8064, 0.744, 0.5577], ["O", 0.8981, 0.9574, 0.2847], ["O", 0.9924, 0.7397, 0.5656], ["Mg", 0.5188, 0.9496, 0.1917], ["O", 0.7816, 0.1514, 0.2773], ["O", 0.7153, 0.2219, 0.9647], ["O", 0.3042, 0.1088, 0.465], ["O", 0.0252, 0.5715, 0.2531], ["Zr", 0.5969, 0.7665, 0.8586], ["Mg", 0.8108, 0.8749, 0.1182], ["O", 0.756, 0.8005, 0.9449], ["O", 0.1309, 0.7864, 0.3834], ["O", 0.2025, 0.3201, 0.5389], ["Zr", 0.4354, 0.9964, 0.4902], ["O", 0.0082, 0.2231, 0.6308], ["Zr", 0.3104, 0.603, 0.7342], ["Mg", 0.3945, 0.4299, 0.9355], ["O", 0.5906, 0.8758, 0.5121], ["O", 0.902, 0.7267, 0.1006], ["O", 0.1449, 0.3816, 0.1175], ["O", 0.3629, 0.8548, 0.1911], ["O", 0.524, 0.0487, 0.3436], ["Mg", 0.2708, 0.2792, 0.1588], ["O", 0.3091, 0.1251, 0.2241], ["Mg", 0.9468, 0.0557, 0.6257], ["Mg", 0.0762, 0.6911, 0.1062], ["O", 0.8072, 0.0539, 0.7553], ["Mg", 0.9842, 0.8879, 0.4237], ["O", 0.1204, 0.3608, 0.8585], ["Mg", 0.0334, 0.2963, 0.4676], ["O", 0.8638, 0.0246, 0.0397], ["O", 0.6749, 0.8949, 0.2281], ["O", 0.5644, 0.2615, 0.1997], ["O", 0.0398, 0.1852, 0.0058], ["Zr", 0.0269, 0.61, 0.4339], ["O", 0.3878, 0.8427, 0.8964], ["O", 0.4907, 0.0699, 0.6451], ["Zr", 0.1498, 0.8906, 0.8444], ["O", 0.1111, 0.0076, 0.1954], ["O", 0.3885, 0.5663, 0.5674], ["O", 0.4765, 0.3067, 0.5105], ["O", 0.8937, 0.316, 0.8471], ["Zr", 0.2943, 0.7279, 0.3263], ["O", 0.9889, 0.4569, 0.5187], ["O", 0.2444, 0.0406, 0.9315], ["Mg", 0.4391, 0.2118, 0.3266], ["O", 0.348, 0.8323, 0.4868], ["O", 0.8473, 0.6594, 0.3943], ["Mg", 0.859, 0.8883, 0.8236], ["O", 0.3295, 0.3674, 0.2978], ["O", 0.298, 0.1964, 0.7474], ["O", 0.5332, 0.6927, 0.0268], ["Zr", 0.3536, 0.7243, 0.0291], ["O", 0.6552, 0.611, 0.5483], ["Zr", 0.734, 0.325, 0.2336], ["Zr", 0.7333, 0.0005, 0.3663], ["O", 0.7382, 0.3696, 0.4057]]}, "structure_after_r2scan": {"lattice_angstrom": [[10.993, -0.09, 0.149], [-0.09, 11.206, -0.029], [0.149, -0.029, 11.167]], "sites_fractional": [["Mg", 0.8571, 0.6118, 0.222], ["O", 0.4655, 0.6621, 0.3591], ["O", 0.2166, 0.5632, 0.3978], ["Zr", 0.3226, 0.4234, 0.4688], ["O", 0.6476, 0.361, 0.7008], ["Zr", 0.9555, 0.1233, 0.1892], ["O", 0.0884, 0.0009, 0.514], ["O", 0.8313, 0.9256, 0.518], ["Zr", 0.4074, 0.0203, 0.8171], ["O", 0.8957, 0.3069, 0.1452], ["O", 0.0192, 0.0032, 0.8075], ["O", 0.3479, 0.2722, 0.0083], ["O", 0.5099, 0.1811, 0.8418], ["Zr", 0.8743, 0.6439, 0.9265], ["O", 0.8073, 0.4856, 0.0059], ["Mg", 0.2018, 0.213, 0.9035], ["Zr", 0.7245, 0.3874, 0.8714], ["Zr", 0.0085, 0.3924, 0.0102], ["Zr", 0.2665, 0.9897, 0.1036], ["O", 0.6811, 0.5862, 0.8433], ["Zr", 0.0293, 0.3931, 0.7088], ["O", 0.4177, 0.4384, 0.7609], ["O", 0.5604, 0.4068, 0.981], ["Zr", 0.6764, 0.982, 0.6521], ["O", 0.1763, 0.8231, 0.0228], ["Mg", 0.5871, 0.5332, 0.6979], ["O", 0.1582, 0.5289, 0.6808], ["Mg", 0.1812, 0.8563, 0.5705], ["O", 0.574, 0.9388, 0.807], ["Zr", 0.4524, 0.2731, 0.6982], ["O", 0.2712, 0.9677, 0.6987], ["O", 0.7399, 0.8099, 0.7102], ["Zr", 0.888, 0.1358, 0.906], ["Mg", 0.6282, 0.5489, 0.0662], ["Zr", 0.5041, 0.7119, 0.524], ["O", 0.0328, 0.5704, 0.9877], ["Mg", 0.1725, 0.081, 0.3512], ["Mg", 0.7075, 0.5414, 0.3999], ["O", 0.992, 0.7707, 0.8431], ["O", 0.4671, 0.0404, 0.0471], ["O", 0.7087, 0.1165, 0.5276], ["O", 0.2534, 0.6417, 0.1661], ["Mg", 0.1924, 0.142, 0.6088], ["O", 0.7031, 0.5167, 0.2224], ["O", 0.3164, 0.5863, 0.9201], ["Zr", 0.5285, 0.2117, 0.0238], ["Mg", 0.1863, 0.4923, 0.2362], ["O", 0.0539, 0.2049, 0.3221], ["O", 0.4899, 0.6932, 0.7199], ["O", 0.2017, 0.7527, 0.7224], ["Mg", 0.0425, 0.6607, 0.7138], ["Mg", 0.6702, 0.2842, 0.5353], ["O", 0.9216, 0.5355, 0.7691], ["Mg", 0.8063, 0.7422, 0.5578], ["O", 0.9, 0.9621, 0.2856], ["O", 0.9955, 0.7374, 0.5662], ["Mg", 0.5185, 0.9563, 0.1955], ["O", 0.7821, 0.1541, 0.2802], ["O", 0.7141, 0.2252, 0.9644], ["O", 0.306, 0.1136, 0.4633], ["O", 0.0241, 0.5686, 0.2527], ["Zr", 0.6033, 0.7648, 0.8558], ["Mg", 0.8089, 0.8752, 0.1159], ["O", 0.7599, 0.8029, 0.9442], ["O", 0.129, 0.7835, 0.3743], ["O", 0.1998, 0.3231, 0.5429], ["Zr", 0.4306, 0.9972, 0.4968], ["O", 0.0069, 0.2203, 0.6284], ["Zr", 0.3108, 0.603, 0.7372], ["Mg", 0.3851, 0.428, 0.9374], ["O", 0.5877, 0.8803, 0.5149], ["O", 0.8991, 0.7261, 0.1027], ["O", 0.1483, 0.3844, 0.113], ["O", 0.3637, 0.8542, 0.1908], ["O", 0.5257, 0.0505, 0.3513], ["Mg", 0.2608, 0.2722, 0.1647], ["O", 0.3128, 0.1204, 0.2242], ["Mg", 0.9451, 0.0549, 0.6206], ["Mg", 0.0762, 0.69, 0.1109], ["O", 0.8095, 0.0504, 0.7569], ["Mg", 0.9847, 0.8862, 0.4185], ["O", 0.1254, 0.3621, 0.8562], ["Mg", 0.0328, 0.2967, 0.4654], ["O", 0.8586, 0.0299, 0.0444], ["O", 0.6736, 0.8973, 0.2312], ["O", 0.5637, 0.2597, 0.1992], ["O", 0.0382, 0.1872, 0.0024], ["Zr", 0.0255, 0.6081, 0.4329], ["O", 0.3764, 0.8458, 0.8965], ["O", 0.4964, 0.075, 0.6439], ["Zr", 0.1535, 0.8862, 0.847], ["O", 0.1108, 0.0131, 0.1886], ["O", 0.3879, 0.5669, 0.5679], ["O", 0.4769, 0.3112, 0.5133], ["O", 0.8955, 0.314, 0.8459], ["Zr", 0.2972, 0.7267, 0.325], ["O", 0.9873, 0.456, 0.5194], ["O", 0.2439, 0.0403, 0.9306], ["Mg", 0.4357, 0.2083, 0.329], ["O", 0.345, 0.8315, 0.485], ["O", 0.8469, 0.6591, 0.3944], ["Mg", 0.8645, 0.8866, 0.8187], ["O", 0.3255, 0.3643, 0.2998], ["O", 0.2959, 0.1957, 0.7455], ["O", 0.5332, 0.6928, 0.0231], ["Zr", 0.3528, 0.7251, 0.0274], ["O", 0.6545, 0.6155, 0.5483], ["Zr", 0.7337, 0.3248, 0.2336], ["Zr", 0.7339, 0.0017, 0.368], ["O", 0.7383, 0.3714, 0.4047]]}, "run_times": ["r²SCAN and HSE06 on the channel's crystal in our DFT code (4 atoms): 11 s on 16 vCPUs (Intel Xeon).", "melt, quench and vibrations of the glass with PET-MAD, 6 runs (110 atoms): 1,913 to 2,056 s each on 4 vCPUs (AMD EPYC).", "r²SCAN relaxation of the glass in our DFT code, 6 runs (110 atoms): 125 to 583 s each on 16 vCPUs (AMD EPYC).", "levels of the glass in our DFT code, once with HSE06 and twice with dielectric-dependent PBE0, 6 runs (110 atoms): 225 to 669 s each on 16 vCPUs (AMD EPYC).", "melt and quench of the insulator on the channel with PET-MAD, 10 runs (292 atoms): 703 to 1,787 s each on 16 vCPUs (AMD EPYC, Intel Xeon).", "r²SCAN relaxation of the stack in our DFT code, 10 runs (382 atoms): 363 to 659 s each on 16 vCPUs (AMD EPYC, Intel Xeon)."]}